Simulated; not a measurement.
{"series": "Capture at the levels of Co_Si in SiGe, ordered as zinc blende (the real alloy is random)", "what_changes": "the charge", "about": "These values are gathered from the members' own records, and the series may have further members that aren't given here. A pair of members is compared in the methods that have both. The methods disagree on it if two put it in opposite orders, each by more than any stated margin, and it's otherwise too close to tell if one is within that margin. Signs are counted likewise. A percentage is null where the mean size is within the margin. Agreement between methods doesn't show that they're right.", "quantities": [{"quantity": "the level above the valence band, in eV", "methods_and_checks": ["DFT, in supercells of 120 to 224 sites, with the screened hybrid HSE06, r²SCAN with 1/ε∞ of exact exchange (DD-r²SCAN), the middle-range hybrid HISS and plain r²SCAN. Each has its own band edges and its own curves, along the line between the two charges' minima. A small v is a vacancy. HSE06's levels passed their lab check, missing 55 measured ones, mostly in Si, Ge and GaN, by 0.13 eV on average (10% of the gap), while HISS's and r²SCAN's failed it. HSE06's differences within a host missed by 0.14 eV, nearly their own mean size, its only three in oxides were about 0.4 eV too shallow, and no gate oxide or silicon nitride was checked."], "members": [{"member": "(0/-1)", "note": "Its own record has further notes.", "HSE06": 0.32, "DD-r²SCAN": 0.35, "HISS": 0.4, "r²SCAN": 0.3}, {"member": "(-1/-2)", "note": "Its own record has further notes.", "HSE06": 0.59, "DD-r²SCAN": 0.64, "HISS": 0.7, "r²SCAN": 0.58}], "agreement": {"margin": 0.03, "all methods": {"on_each_member's_sign": {"disagree": 0}, "on_each_pair's_order": {"disagree": 0}}, "DD-r²SCAN against HSE06": {"on_each_member's_sign": {"disagree": 0}, "on_each_pair's_order": {"disagree": 0}, "mean_difference": 0.04, "mean_absolute_difference_as_percent_of_the_mean_size": 8.8, "mean_absolute_difference_in_changes_between_members_as_percent_of_their_mean_size": 7.4}, "HISS against HSE06": {"on_each_member's_sign": {"disagree": 0}, "on_each_pair's_order": {"disagree": 0}, "mean_difference": 0.095, "mean_absolute_difference_as_percent_of_the_mean_size": 20.9, "mean_absolute_difference_in_changes_between_members_as_percent_of_their_mean_size": 11.1}, "r²SCAN against HSE06": {"on_each_member's_sign": {"disagree": 0}, "on_each_pair's_order": {"disagree": 0}, "mean_difference": -0.015, "mean_absolute_difference_as_percent_of_the_mean_size": 3.3, "mean_absolute_difference_in_changes_between_members_as_percent_of_their_mean_size": 3.7}}}, {"quantity": "the mean of the two charges' relaxation energies, in eV", "methods_and_checks": ["DFT, in supercells of 120 to 224 sites, with the screened hybrid HSE06, r²SCAN with 1/ε∞ of exact exchange (DD-r²SCAN), the middle-range hybrid HISS and plain r²SCAN. Each has its own band edges and its own curves, along the line between the two charges' minima. A small v is a vacancy. These missed their lab check: 20 in HSE06, mostly in GaN, were too large by 0.17 eV on average (53% of their mean), as an offset and not a factor, though changes within a host were good to 28%."], "members": [{"member": "(0/-1)", "note": "Its own record has further notes.", "HSE06": 0.07, "DD-r²SCAN": 0.07, "HISS": 0.11, "r²SCAN": 0.05}, {"member": "(-1/-2)", "note": "Its own record has further notes.", "HSE06": 0.08, "DD-r²SCAN": 0.08, "HISS": 0.12, "r²SCAN": 0.07}], "agreement": {"margin": 0.03, "all methods": {"on_each_member's_sign": {"disagree": 0}, "on_each_pair's_order": {"agree": 0, "disagree": 0}}, "DD-r²SCAN against HSE06": {"on_each_member's_sign": {"disagree": 0}, "on_each_pair's_order": {"agree": 0, "disagree": 0}, "mean_difference": 0.0, "mean_absolute_difference_as_percent_of_the_mean_size": 0.0, "mean_absolute_difference_in_changes_between_members_as_percent_of_their_mean_size": null}, "HISS against HSE06": {"on_each_member's_sign": {"disagree": 0}, "on_each_pair's_order": {"agree": 0, "disagree": 0}, "mean_difference": 0.04, "mean_absolute_difference_as_percent_of_the_mean_size": 53.3, "mean_absolute_difference_in_changes_between_members_as_percent_of_their_mean_size": null}, "r²SCAN against HSE06": {"on_each_member's_sign": {"disagree": 0}, "on_each_pair's_order": {"agree": 0, "disagree": 0}, "mean_difference": -0.015, "mean_absolute_difference_as_percent_of_the_mean_size": 20.0, "mean_absolute_difference_in_changes_between_members_as_percent_of_their_mean_size": null}}}, {"quantity": "the classical barrier to capturing an electron, in eV, where the level is in the gap and the curves give one under 2.5", "methods_and_checks": ["DFT, in supercells of 120 to 224 sites, with the screened hybrid HSE06, r²SCAN with 1/ε∞ of exact exchange (DD-r²SCAN), the middle-range hybrid HISS and plain r²SCAN. Each has its own band edges and its own curves, along the line between the two charges' minima. A small v is a vacancy. These missed their lab check: half of 16 in HSE06 were 0.12 to 2.3 eV where the measured activation energy is under 0.09, so a high one doesn't show that the real capture is slow."], "members": [{"member": "(0/-1)", "note": "Its own record has further notes. HSE06's, DD-r²SCAN's, HISS's and r²SCAN's rest on an extended curve."}, {"member": "(-1/-2)", "note": "Its own record has further notes.", "r²SCAN": 0.04}]}]}